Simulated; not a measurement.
{"formula": "Ni3CuGa2", "space_group": "P-3m1", "property": "optical response and colour of a metal", "method": {"name": "r²SCAN", "program": "dft", "known_error": "In our tests on 21 metals, its reflectance near 633 nm missed the measured one by 4 percentage points in the median, but by 19 to 28 in copper, TiN and AuAl₂, and in an earlier test by 38 in VN."}, "notes": ["The spectrum is that of independent particles, without local fields or spin–orbit coupling. The free electrons' damping isn't calculated, but taken as 0.1 eV. The transitions between bands are smeared by 0.1 eV, and their lifetimes, which would smooth peaks and dips, are left out.", "A reflectance is a flat surface's at normal incidence, and the colour is that of its mirror reflection in daylight. They and ε are means over polarisations. The film is free-standing and has that mean ε, and the sunlight is AM1.5G. The sphere is far smaller than the wavelength, and a value for a range is a mean over photon energy.", "The lowest plasmon is taken as the first energy at which ε₁ rises through zero with an ε₂ under 2, or under 5 if that zero is sharp. The strongest peak of energy loss can lie far higher. Over 8 eV ε₁ often grazes zero, so the plasmon can be many eV wide, and another zero could have counted. Its energy hasn't been tested against measurement."], "values": {"unscreened_plasma_energy_of_free_electrons_eV": 5.74, "least_unscreened_plasma_energy_over_polarisations_eV": 5.26, "polarisation_of_plasmon_and_onset": "across c", "lowest_plasmon_eV": 14.9, "interband_onset_eV": null, "reflectance_percent": {"450 nm": 40, "550 nm": 51, "633 nm": 56, "650 nm": 56}, "permittivity_at_633_nm": {"ε1": -4.9, "ε2": 12}, "interband_ε2": {"0.5 eV": 45, "0.75 eV": 14, "1 eV": 13, "1.25 eV": 13, "1.5 eV": 13, "2 eV": 12, "3 eV": 7.4, "5 eV": 9.1}, "plasmonic_quality_−ε1/ε2_at_633_nm": 0.4, "colour_CIELAB": {"L*": 77, "a*": 0, "b*": 12, "C*": 12}, "sunlight_absorbed_by_an_opaque_piece_percent": 37, "daylight_through_a_10_nm_film_percent": 38, "width_of_hyperbolic_range_eV": 0.0, "absorption_of_a_small_sphere_in_water_um2_per_um3": {"400 to 700 nm": 26, "700 to 1350 nm": 6.9}, "mean_interband_ε2_from_800_to_2500_nm": 16}, "structure": {"cell": {"a": 4.022, "c": 9.876}, "sites": [["Ni", "2c", 0, 0, 0.2488], ["Ni", "2d", "1/3", "2/3", 0.0793], ["Ni", "2d", "1/3", "2/3", 0.5794], ["Cu", "2d", "1/3", "2/3", 0.332], ["Ga", "1a", 0, 0, 0], ["Ga", "1b", 0, 0, 0.5], ["Ga", "2d", "1/3", "2/3", 0.8237]], "relaxed_in": "r²SCAN", "starting_structure": "a calculated one from the Alexandria database"}, "ground_state": {"method": "r²SCAN", "program": "dft", "energy_above_hull_meV_per_atom": 22, "magnetic_order": "none"}, "notes_on_the_results": {"notes": ["The free electrons' plasma energy is 5.74 eV (6.0 across c and 5.3 along c). The plasmon is given for light polarised across c, where the crystal conducts best. That polarisation's ε₁ first rises through zero at 2.92 eV, but with an ε₂ of 8.0 that is too damped to count as a plasmon. The lowest zero that is sharp, or has little loss, is the plasmon at 14.90 eV.", "Up to 8 eV, the mean ε₂ of the transitions between bands has a local peak of 9.7 at 6.0 eV. For light polarised across c, the ε₂ of the transitions between bands is already over 1 at 0.3 eV, the lowest energy that is looked at, so no onset is given. A clear window, in which it stays under 1 just above the plasmon, is looked for only where the plasmon lies under 5 eV.", "The absorption of a small sphere of it in water has no strong, clear peak between 0.5 and 5 eV. The sphere's plasmon needs ε₁ near −3.5 and a small ε₂.", "From 6.10 eV to 6.20 eV, ε₁ is negative for one polarisation and positive for another, and that is the widest of several such stretches. But to count as hyperbolic it has to be larger in size than ε₂ in both, and no such range is 0.05 eV wide. Within that stretch it comes nearest at 6.11 eV, where ε is 0.16 + 9.2i across c and −0.19 + 10i along c."]}, "run_times": {"this_property": ["r²SCAN single point with independent-particle optics (12 atoms, 605 k-points, 178 bands, k·p interpolation between the k-points): 3.0 min on 4 vCPUs (AMD EPYC)."]}}